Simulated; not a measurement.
{"formula": "BaSn5Te6", "space_group": "C2/m", "property": "refractive index and optical absorption", "method": {"name": "r²SCAN+rVV10 by independent particles, moved to HSE06's gap, without excitons, local fields, phonons or spin–orbit coupling", "program": "dft", "known_error": "In our tests on 54 crystals with direct gaps over 1.2 eV, it missed the refractive index measured below the gap by 3% on average, while Abbe numbers were about a quarter too high, and absorption near the edge was often only half the measured."}, "notes": ["If p, d or f levels of Te form a band edge, spin–orbit coupling mixes them, which can shrink the spread between polarisations.", "Coordinates of k are in the reciprocal axes of the conventional cell.", "The remaining notes are on the crystal's structure and ground state.", "Without spin–orbit coupling, a narrow gap in r²SCAN+rVV10 of a compound of Sb, Te, Hg or Tl can be too wide as well as too narrow.", "With spin–orbit coupling a gap in r²SCAN+rVV10 is usually too narrow, so it needn't be nearer the real one than the gap without."], "caution": "Some of these results are doubtful; see the notes after them.", "values": {"refractive_index_at_long_wavelengths": 5.04, "electronic_permittivity": 25.4, "refractive_index_at_589_nm": 5.16, "refractive_index_at_589_nm_by_polarisation": {"at 29° from c": 4.14, "at 49° from a": 5.62, "along b": 5.62}, "birefringence_at_long_wavelengths": 0.128, "birefringence_at_589_nm": 1.486, "abbe_number": null, "onset_of_direct_absorption_at_1_per_μm_eV": 0.94, "onset_above_band_gap_eV": 0.19, "onset_of_direct_absorption_at_10_per_μm_eV": 1.15, "direct_absorption_at_589_nm_per_μm": 91, "efficiency_of_an_ideal_solar_cell_0.5_μm_thick_by_direct_absorption_percent": 22.3}, "structure": {"cell": {"a": 7.958, "b": 13.688, "c": 7.897, "beta": 109.41}, "sites": [["Ba", "2a", 0, 0, 0], ["Sn", "2d", 0, 0.5, 0.5], ["Sn", "4g", 0, 0.3349, 0], ["Sn", "4h", 0, 0.1647, 0.5], ["Te", "4i", 0.267, 0, 0.747], ["Te", "8j", 0.2378, 0.3254, 0.7396]], "relaxed_in": "r²SCAN+rVV10", "starting_structure": "a calculated one from the Alexandria database"}, "ground_state": {"method": "r²SCAN+rVV10", "program": "dft", "energy_above_hull_meV_per_atom": 41, "magnetic_order": "none"}, "notes_on_the_results": {"notes": ["Every transition is moved up by 0.18 eV, which makes the least direct gap 0.75 eV, as in HSE06. That is also its band gap.", "The transition across r²SCAN+rVV10's least direct gap, at the zone-boundary point k = (0, 1, 0), is allowed: its Kane energy 2|p|²/m is 1.11 eV, as a mean over polarisations.", "Some polarisation reaches 1 per μm at 0.92 eV, and at 1.02 eV all of them do, a spread of 0.10 eV. The first polarisation lies at 25° from a and the last along b, 90° apart.", "Up to 8 eV, the mean ε₂, smoothed, has peaks of 41 at 2.0 eV and 5.8 at 5.5 eV.", "Light of 589 nm lies above the direct gap, so the index there is the real part of a complex one, which we haven't tested and which can change fast with the wavelength. The mean index doesn't rise from 656 nm to 486, where it is 5.78 and 3.63, so it has no Abbe number.", "Sunlight (AM1.5G) offers 57.4 mA/cm² above the band gap of 0.75 eV, of which a film 500 nm thick on a mirror, with no reflection at its front, absorbs 51.3. With only the radiative loss of a perfect absorber with that gap, a film's efficiency would be 22.3%.", "Spin–orbit coupling, which is left out, narrows the least direct gap by 0.14 eV, and may move the onsets by as much.", "The onsets share the error of HSE06's gap. In our tests on 27 semiconductors to which it gave under 1 eV, HSE06 missed the measured gap by 0.2 eV on average."]}, "run_times": {"this_property": ["HSE06 single point with band energies (12 atoms, 36 k-points, bands at 8 k-points): 62 s on 16 vCPUs (AMD EPYC).", "r²SCAN+rVV10 single point with independent-particle optics, 2 runs (12 atoms, 100 k-points): 23 s (1 k-point for the optics, 26 empty bands) and 8.3 min (75 empty bands) on 16 vCPUs (AMD EPYC).", "Together these used 2.6 vCPU-hours."]}}